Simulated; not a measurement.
{"formula": "Zn2SnGeN4", "space_group": "I-4", "property": "Mössbauer parameters", "of": {"nucleus": "119Sn"}, "method": {"name": "r²SCAN", "program": "dft", "known_error": "In our tests its isomer shifts missed 27 measured ones by 0.12 mm/s on average, and its splittings were typically a quarter off, and too large for tin(II)."}, "notes": ["The parameters are for atoms at rest. Velocities are for the γ ray of 23.87 keV. The splitting has the sign of eQVzz, for the excited level's tabulated quadrupole moment Q of −132 mb (Stone, IAEA, INDC(NDS)-0833, 2021).", "The isomer shift is against CaSnO₃ or SnO₂, from the density at the nucleus by a straight line that is fitted to the measured shifts of 27 sites. How well it ranks similar crystals hasn't been tested.", "Spin–orbit coupling is left out, which can move the gradients at and beside Sn. In our tests it moved some heavy elements' by next to nothing, and Bi's in Bi₂Se₃ by over half.", "The remaining notes are on the crystal's structure and ground state.", "The gap in r²SCAN is typically 20 to 30% too narrow, by our tests."], "structure": {"cell": {"a": 4.647, "c": 9.166}, "sites": [["Zn", "2a", 0, 0, 0], ["Zn", "2c", 0, 0.5, 0.25], ["Sn", "2b", 0, 0, 0.5], ["Ge", "2d", 0, 0.5, 0.75], ["N", "8g", 0.2306, 0.2647, 0.8673]], "relaxed_in": "r²SCAN", "starting_structure": "a calculated one from the Open Quantum Materials Database"}, "values": {"sites": {"Sn": {"isomer_shift_mm_per_s": 0.98, "quadrupole_splitting_mm_per_s": 0.29, "Vzz_1e21_V_per_m2": -3.51, "asymmetry": 0, "Vzz_axis": "along c"}}}, "ground_state": {"method": "r²SCAN", "program": "dft", "energy_above_hull_meV_per_atom": 15, "magnetic_order": "none"}, "notes_on_the_results": {"notes": ["By Löwdin's projections, Sn's valence shell holds 0.99 s and 1.78 p electrons, of which the p orbital along the axis of Vzz holds 0.59 electrons, and the two across it 0.59 each on average. These counts move charge from anions to cations, so they compare only between sites with like neighbours, and to about 0.03 electron. In our tests an imbalance of under 0.2 electron followed the gradient poorly. In a few test crystals an s electron was worth about +3.6 mm/s of shift, and a p electron −0.4."]}, "run_times": {"this_property": ["r²SCAN single point with electric field gradients (8 atoms, 432 k-points): 16 s on 4 vCPUs (AMD EPYC).", "r²SCAN single point (8 atoms, 432 k-points): 15 s on 4 vCPUs (AMD EPYC).", "Together these used 2.1 vCPU-minutes."]}}